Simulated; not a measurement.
{"formula": "Ba3Cr2NpO9", "space_group": "P-3m1", "property": "orbital make-up of the electronic states", "method": {"name": "r²SCAN+U (U = 1 eV on Cr and 1 eV on Np), with Löwdin's projections of the states", "program": "dft", "known_error": "We haven't tested it with a U on an f shell, and without a U another choice of orbitals often changes a share by 10 to 60% of itself, and typically moves a centre by 0.1 eV, or by 0.3 for an early metal's d and 0.7 for a metal's p."}, "notes": ["The DFT code projects the states on free atoms' orbitals, made orthogonal by Löwdin's method, and our own script averages over energy, so counts and shares are approximate.", "A shell's centre is the mean energy of the middle 80% of its filled states, over all its element's atoms, and its marks are the means around their 10% and 90% points. Its count includes its share of the bonds, so a formally empty shell has one too.", "What a shell has below the lowest energy that is counted, as in the 2s bands of N, O and F, is left out, so its count can be short.", "Energies are from the valence-band top, and states are counted down to −12 eV, or −17 for Ba 5p. A shell may have gaps between its marks, so its centre is a mean and needn't be a level. Weight in a distant band can pull a mark far out, and the centre too.", "The U lowers the filled states of the shell that it acts on and raises the empty ones, so these figures depend on its size.", "In reality the 5f states of Np are much changed by spin–orbit coupling and by correlation, which are left out, so their figures are only a rough guide.", "The shares of the highest filled and the lowest empty state are means over any states that are degenerate with them. Those within 0.3 eV can differ, since a flatter band nearby can outweigh that state.", "The rest of the states lies in shells that aren't named, such as most elements' outer s, or in no orbital, as between the atoms. Most metals' empty p shells aren't projected on, so their neighbours' counts and shares take in part of that weight.", "The empty d shell of Ba is projected on for the shares, and not for the counts.", "The d shells of Ba and Np are wide enough to take in part of the neighbours' states, so their weight in the filled states can be too high.", "These states are calculated without spin–orbit coupling, which would split Ba 5p.", "The remaining notes are on the crystal's structure and ground state.", "The ground state's moments on neptunium are the spins alone, without the orbital moments that spin–orbit coupling brings. The real moments on neptunium, and their order, may be quite different, or they may vanish.", "In our tests on oxides, the gap in r²SCAN with a U missed measured ones by 0.5 eV on average, and was about as often too wide as too narrow.", "With spin–orbit coupling a gap in r²SCAN+U is usually too narrow, so it needn't be nearer the real one than the gap without.", "r²SCAN+U can choose the wrong magnetic order, or give one to a crystal that really has none."], "caution": "The crystal's structure or ground state is in some doubt; see the notes after the results.", "structure": {"cell": {"a": 5.752, "c": 7.121}, "sites": [["Ba", "1a", 0, 0, 0], ["Ba", "2d", "1/3", "2/3", 0.3093], ["Cr", "2d", "1/3", "2/3", 0.8478], ["Np", "1b", 0, 0, 0.5], ["O", "3e", 0.5, 0, 0], ["O", "6i", 0.1683, 0.8317, 0.6697]], "relaxed_in": "r²SCAN+U (U = 1 eV on Cr and 1 eV on Np)", "starting_structure": "a calculated one from the Alexandria database"}, "values": {"filled_shells": {"Ba 5p": {"electrons_per_atom": 5.9, "centre_eV": -11.12, "lower_mark_eV": -11.5, "upper_mark_eV": -9.4}, "Cr 3d": {"electrons_per_atom": 4.1, "centre_eV": -2.25, "lower_mark_eV": -4.4, "upper_mark_eV": -0.2}, "Np 6d": {"electrons_per_atom": 1.8, "centre_eV": -4.25, "lower_mark_eV": -8.4, "upper_mark_eV": -2.9}, "Np 5f": {"electrons_per_atom": 3.6, "centre_eV": -2.61, "lower_mark_eV": -3.9, "upper_mark_eV": -1.4}, "O 2p": {"electrons_per_atom": 5.0, "centre_eV": -2.87, "lower_mark_eV": -4.7, "upper_mark_eV": -1.0}}, "shares_within_0.3_eV_of_the_valence_band_top_percent": {"Cr 3d": 47, "O 2p": 44, "Ba 5d": 3, "Np 5f": 2, "the rest": 3}, "shares_within_0.3_eV_of_the_conduction_band_bottom_percent": {"Np 5f": 81, "O 2p": 13, "Cr 3d": 3, "Ba 5d": 1, "the rest": 2}, "shares_of_the_highest_filled_state_percent": {"O 2p": 47, "Cr 3d": 46, "Ba 5d": 3, "Np 5f": 1, "the rest": 3}, "shares_of_the_lowest_empty_state_percent": {"Np 5f": 84, "O 2p": 9, "Cr 3d": 3, "Ba 5d": 2, "the rest": 1}}, "ground_state": {"method": "r²SCAN+U", "program": "dft", "energy_above_hull_meV_per_atom": 0, "magnetic_order": "antiferromagnetic"}, "notes_on_the_results": {"notes": ["The highest energy at which Ba 5p holds most of the states is −10.70 eV, and the next band begins 5.10 eV above that.", "The remaining notes are on the crystal's structure and ground state.", "The electrons with a U may settle in several states, and this is the lowest that a search found in this cell."]}, "run_times": {"this_property": ["r²SCAN+U single point with density of states, 2 runs (30 atoms, 75 k-points, 484-point k-mesh for the density of states, spin-polarised): 75 to 98 s each on 16 vCPUs (Intel Xeon).", "Of these, the runs added for the analysis of the shells (methods run: r²SCAN+U) used 20 vCPU-minutes.", "Of these, the runs added for the analysis of the band edges (methods run: r²SCAN+U) used 26 vCPU-minutes.", "A calculation may also rest on runs that weren't added for it."]}}